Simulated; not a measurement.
{"formula": "Sb2Te3", "space_group": "R-3m", "property": "the optical frequencies, with the atoms that move in each", "method": {"name": "lattice dynamics at Γ, starting from the crystal as relaxed in r²SCAN+rVV10", "program": "our DFT code", "run_in": "r²SCAN+rVV10", "as_run": ["Our DFT code calculated the vibrations at Γ from displacements in r²SCAN+rVV10, for the relaxed crystal."], "in_general": "The harmonic frequencies at the zone centre of the primitive cell are calculated in the ground state's own method and magnetic order, for a metal or an insulator. They leave out the longitudinal shift, anharmonicity and the rest of the zone, so they can't show that a crystal is stable. Against 15 or more crystals' measurements, r²SCAN's and HSE06's highest frequency was typically 2 or 3% off, more if soft. Our DFT code gives the force constants, or VASP the forces on displaced atoms, from which our own scripts take them. The scripts impose the crystal's symmetry and the acoustic sum rule, and find the modes."}, "notes": ["Our DFT code calculated the vibrations at Γ from displacements in r²SCAN+rVV10, for the relaxed crystal."], "structure": {"cell": {"a": 4.284, "c": 31}, "sites": [["Sb", "6c", 0, 0, 0.3971], ["Te", "3a", 0, 0, 0], ["Te", "6c", 0, 0, 0.2148]], "relaxed_in": "r²SCAN+rVV10", "starting_structure": "a measured one from the Crystallography Open Database"}, "values": {"lowest_optical_vibration_at_Γ_in_cm⁻¹": 48, "highest_vibration_at_Γ_without_the_longitudinal_shift_in_cm⁻¹": 172}, "notes_on_the_results": {"notes": ["Optical vibrations at Γ in cm⁻¹, each with the element that has the largest share of its kinetic energy: 48 (×2, 59% Sb), 63 (×2, 61% Sb), 70 (64% Te), 103 (×2, 100% Te), 112 (98% Te), 115 (×2, 59% Te), 156 (59% Sb), 172 (64% Sb). In a polar crystal these are the transverse frequencies.", "Each element's frequency in cm⁻¹, if one of its atoms moved in every primitive cell, all in step, with the other atoms held, as a root mean square over sites and directions: Sb 95 and Te 93. The root mean square of all the frequencies at Γ, with the three acoustic ones as zero, is 94 cm⁻¹."]}, "run_times": {"this_calculation": ["Our DFT code, r²SCAN+rVV10 finite-difference Γ-point phonons with their ground state, 2 runs (5 atoms): 3.6 min (338 k-points) and 5.0 min (968 k-points) on 16 vCPUs (Intel Xeon)."]}}